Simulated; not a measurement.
{"material": "amorphous AlGaO₃ on monolayer MoTe₂", "family": "amorphous insulators on monolayer channels", "design": {"channel": "MoTe2", "host": "Al", "guest": "Ga", "share": 0.5, "nitrogen": 0}, "what": "one periodic stack of amorphous AlGaO₃ and monolayer MoTe₂, with two interfaces", "formula": "Al34Ga34Mo12H8O106Te24", "method": "A stack is periodic, with one perfect trigonal prismatic sheet of 12 formula units between the two faces of a film of the insulator. The film was melted and quenched alone by the learned potential PET-MAD, with every mass set to 25 u, and four hydrogens on each face, which extra anions balance (two H₂O in an oxide). Restraints kept it within 21 Å, the anions apart, and each hydrogen on an anion near its face. That potential, with D3's dispersion, laid the sheet on the film and set the stack's height. Then r²SCAN+rVV10 relaxed its atoms for up to about eight steps at Γ, and r²SCAN at one other k-point lined up the sheet and the film's middle by the potentials at their atoms. The insulator's edges are medians over 6 cells of the glass alone, which PET-MAD quenched and r²SCAN relaxed. They are from PBE0 with 1/ε∞ of exact exchange, in one snapshot of PET-MAD's zero-point and 300 K vibrations. The sheet is cut from the 2H crystal, as r²SCAN+rVV10 relaxes that. Its edges are the free sheet's in HSE06, each moved as spin–orbit coupling moves r²SCAN's. The code is our DFT code, but for the crystal, the spin–orbit shifts and the glass's ε∞, which are VASP's.", "check_against_measurements": {"summary": "This method failed its check, against 20 barriers for holes by photoemission on MoS₂ and WS₂ of one or more layers. A change of insulator was 1.31 eV off (root mean square), where 0.5 was allowed and predicting no change gives 1.28. The values were 1.0 eV off, and the worst, one each of TiO₂ and ZnO, 2.5 eV. Three changes of channel on silica were 0.95 eV off, against 0.57. Six conduction edges by internal photoemission were from 0.4 eV too low to 1.4 eV too high. These figures are from before hydrogen was tethered to the anions in the melt. The channel's gap, which the barrier for electrons subtracts, is unchecked, as are the density, the permittivity and the bonds.", "properties": {}}, "caveats": ["The barriers rest on the dipoles of the film's faces, which the potential and the assumed amount of hydrogen set, and the standard errors leave that out. The potential feels no long-range field, and nothing keeps a film unpolarised. So a stack's barriers are for the film's middle, between faces whose own can differ by 2 eV. An insulator that is grown on a sheet may meet it quite differently, and its screening of the sheet's gap isn't included.", "A stack has a gap if r²SCAN gives it over 0.3 eV at its one k-point. The others are averaged in, and the mean is unsound if they are the majority.", "By our own rule, a cell is partly crystallised if its cations' strongest Bragg peak is over half a perfect crystal's. Glassy ones have 0.15 to 0.4 of it, and some lie between.", "The hybrid's gaps of these glasses can miss those of real films by about 2 eV either way. Silica's is 9.9 eV against a measured 8.9 (Afanas'ev and Stesmans, 2000).", "The quick quench leaves defects in some films, such as molecules of water, or silicon with under four anions."], "this_stack": {"electron_barrier_ev": 0.527, "hole_barrier_ev": 3.927, "r2scan_gap_at_one_k_point_ev": 1.483}, "mean_of_all_stacks": {"electron_barrier_ev": 0.5, "hole_barrier_ev": 3.954, "percent_with_a_gap": 100.0}, "partly_crystallised": false, "strongest_bragg_peak_of_the_cations": 0.213, "closest_pair_across_without_hydrogen": {"atoms": "Te–O", "angstrom": 2.99}, "hydrogens_on_no_anion": 0, "oxygens_with_two_or_more_hydrogens": 0, "quench_ps": 15.3, "structure_from_learned_potential": {"lattice_angstrom": [[12.271, 0.0, 0.0], [-6.135, 10.627, 0.0], [0.0, 0.0, 27.071]], "sites_fractional": [["Mo", 0.1721, 0.6596, 0.0582], ["Te", 0.8376, 0.3251, 0.9924], ["Te", 0.8409, 0.3261, 0.1256], ["Mo", 0.3387, 0.9919, 0.0586], ["Te", 0.0047, 0.6576, 0.9916], ["Te", 0.0065, 0.6605, 0.1251], ["Mo", 0.1721, 0.1586, 0.0566], ["Te", 0.8367, 0.8224, 0.9918], ["Te", 0.8407, 0.8264, 0.1256], ["Mo", 0.3383, 0.4923, 0.0587], ["Te", 0.0039, 0.1577, 0.9912], ["Te", 0.004, 0.1556, 0.1225], ["Mo", 0.5038, 0.8244, 0.0596], ["Te", 0.1725, 0.4925, 0.9919], ["Te", 0.1705, 0.4923, 0.1245], ["Mo", 0.5052, 0.3257, 0.0593], ["Te", 0.1731, 0.9908, 0.991], ["Te", 0.1712, 0.9929, 0.1234], ["Mo", 0.6729, 0.6586, 0.0602], ["Te", 0.3409, 0.3272, 0.9917], ["Te", 0.3358, 0.3237, 0.1245], ["Mo", 0.8381, 0.9894, 0.058], ["Te", 0.5076, 0.6587, 0.9938], ["Te", 0.504, 0.658, 0.1258], ["Mo", 0.6725, 0.1597, 0.06], ["Te", 0.3394, 0.8255, 0.992], ["Te", 0.337, 0.8253, 0.1256], ["Mo", 0.8396, 0.4924, 0.0591], ["Te", 0.5065, 0.1598, 0.9933], ["Te", 0.5039, 0.1579, 0.1256], ["Mo", 0.0051, 0.825, 0.0578], ["Te", 0.6721, 0.4924, 0.9932], ["Te", 0.6726, 0.4913, 0.1259], ["Mo", 0.005, 0.3251, 0.0581], ["Te", 0.6713, 0.9921, 0.9944], ["Te", 0.6726, 0.9911, 0.1255], ["Ga", 0.7915, 0.7429, 0.4115], ["O", 0.8291, 0.7979, 0.7572], ["O", 0.8808, 0.6211, 0.8307], ["O", 0.9367, 0.7969, 0.2725], ["O", 0.6481, 0.6338, 0.6788], ["Al", 0.712, 0.8766, 0.5358], ["O", 0.9416, 0.6102, 0.3761], ["O", 0.1496, 0.1905, 0.3051], ["Al", 0.204, 0.1178, 0.4403], ["Ga", 0.1659, 0.49, 0.5472], ["O", 0.0069, 0.2583, 0.6691], ["O", 0.4922, 0.3329, 0.6805], ["O", 0.0591, 0.9176, 0.694], ["O", 0.7536, 0.4215, 0.5389], ["O", 0.3941, 0.4132, 0.7631], ["Ga", 0.1181, 0.8595, 0.2836], ["Al", 0.2444, 0.916, 0.3793], ["Ga", 0.298, 0.9452, 0.4929], ["O", 0.9004, 0.1084, 0.5916], ["O", 0.1305, 0.9436, 0.3468], ["O", 0.6184, 0.6509, 0.4265], ["O", 0.429, 0.4823, 0.4808], ["O", 0.1535, 0.8447, 0.8387], ["O", 0.8422, 0.1343, 0.7499], ["Al", 0.7861, 0.2189, 0.4185], ["Al", 0.7335, 0.5421, 0.5678], ["Ga", 0.3508, 0.6051, 0.3441], ["Al", 0.8492, 0.8483, 0.3071], ["O", 0.8414, 0.8959, 0.5013], ["Ga", 0.8514, 0.1697, 0.5307], ["Ga", 0.4933, 0.4891, 0.4129], ["O", 0.8805, 0.6758, 0.5546], ["Al", 0.4277, 0.7498, 0.5831], ["O", 0.2421, 0.4962, 0.8176], ["O", 0.6189, 0.8425, 0.7265], ["O", 0.9701, 0.5688, 0.4779], ["O", 0.6924, 0.2088, 0.8167], ["O", 0.9368, 0.9966, 0.3354], ["Ga", 0.5713, 0.2846, 0.4291], ["Ga", 0.9451, 0.8348, 0.5215], ["Al", 0.7465, 0.3348, 0.5991], ["O", 0.3029, 0.0337, 0.5499], ["O", 0.5844, 0.9283, 0.4392], ["O", 0.8825, 0.3514, 0.3799], ["Al", 0.8172, 0.0456, 0.3365], ["O", 0.1597, 0.369, 0.5854], ["O", 0.3912, 0.9177, 0.3934], ["Al", 0.1685, 0.0842, 0.6923], ["O", 0.2974, 0.1146, 0.7311], ["Al", 0.8292, 0.4187, 0.4842], ["Al", 0.466, 0.7959, 0.8583], ["O", 0.2802, 0.4739, 0.6779], ["Al", 0.1667, 0.9473, 0.5903], ["O", 0.4881, 0.8505, 0.2537], ["O", 0.9629, 0.1549, 0.4894], ["O", 0.1095, 0.3505, 0.7556], ["O", 0.2491, 0.0653, 0.638], ["Ga", 0.362, 0.9997, 0.7191], ["O", 0.7118, 0.0771, 0.6519], ["O", 0.7243, 0.4628, 0.6238], ["Ga", 0.6587, 0.723, 0.7412], ["Al", 0.4316, 0.6251, 0.496], ["Al", 0.366, 0.6383, 0.672], ["Ga", 0.4756, 0.1672, 0.5431], ["O", 0.1323, 0.8084, 0.6274], ["O", 0.1425, 0.397, 0.3159], ["O", 0.9881, 0.72, 0.7531], ["O", 0.6479, 0.5889, 0.7811], ["O", 0.2233, 0.2406, 0.6655], ["Ga", 0.2349, 0.3189, 0.355], ["O", 0.7399, 0.8979, 0.2907], ["Al", 0.8229, 0.6396, 0.774], ["O", 0.3333, 0.6151, 0.5452], ["O", 0.3416, 0.8197, 0.4927], ["O", 0.5102, 0.3618, 0.3921], ["O", 0.3026, 0.7031, 0.6315], ["O", 0.1954, 0.9658, 0.2323], ["O", 0.3753, 0.4764, 0.3644], ["Ga", 0.584, 0.7863, 0.4119], ["Ga", 0.8909, 0.4604, 0.704], ["O", 0.1076, 0.8355, 0.525], ["Al", 0.82, 0.4537, 0.37], ["O", 0.6433, 0.0045, 0.3398], ["Ga", 0.0197, 0.6617, 0.5357], ["O", 0.3395, 0.6486, 0.7358], ["O", 0.5515, 0.7665, 0.526], ["Al", 0.9403, 0.9279, 0.7246], ["O", 0.4889, 0.0638, 0.4957], ["Ga", 0.6525, 0.4827, 0.6796], ["Al", 0.2683, 0.7214, 0.7684], ["Al", 0.0037, 0.2051, 0.7299], ["O", 0.1189, 0.614, 0.7956], ["Ga", 0.3892, 0.3344, 0.5114], ["O", 0.9183, 0.1958, 0.3064], ["O", 0.4622, 0.4749, 0.8652], ["O", 0.2444, 0.8279, 0.7289], ["O", 0.6212, 0.5849, 0.5733], ["O", 0.7655, 0.8807, 0.4074], ["Al", 0.5878, 0.8681, 0.3022], ["Ga", 0.4121, 0.2789, 0.7412], ["O", 0.5147, 0.311, 0.7975], ["Al", 0.0741, 0.4484, 0.7968], ["O", 0.5941, 0.1882, 0.5924], ["O", 0.4962, 0.2769, 0.4893], ["O", 0.4364, 0.0731, 0.8734], ["Ga", 0.3085, 0.7532, 0.4272], ["O", 0.4661, 0.0221, 0.6718], ["O", 0.5142, 0.7462, 0.3467], ["Ga", 0.5373, 0.1776, 0.818], ["Ga", 0.8882, 0.6398, 0.3086], ["O", 0.8507, 0.2808, 0.5762], ["Ga", 0.187, 0.6845, 0.3148], ["Al", 0.5181, 0.459, 0.8094], ["O", 0.8424, 0.1187, 0.3992], ["O", 0.2495, 0.1884, 0.3827], ["Ga", 0.3181, 0.9348, 0.8324], ["Ga", 0.3594, 0.2392, 0.6327], ["O", 0.9161, 0.7551, 0.4529], ["O", 0.558, 0.9471, 0.8809], ["O", 0.9591, 0.3161, 0.8357], ["O", 0.5332, 0.718, 0.8236], ["Ga", 0.7346, 0.9939, 0.7038], ["Al", 0.004, 0.6851, 0.4306], ["O", 0.1642, 0.78, 0.4211], ["O", 0.4138, 0.6788, 0.4378], ["O", 0.4245, 0.2936, 0.5728], ["O", 0.7054, 0.0143, 0.5242], ["O", 0.1061, 0.2957, 0.4012], ["O", 0.7464, 0.8399, 0.5952], ["O", 0.3792, 0.6738, 0.9001], ["O", 0.6238, 0.171, 0.4054], ["O", 0.7431, 0.4152, 0.4304], ["Ga", 0.0037, 0.3208, 0.358], ["O", 0.9229, 0.3964, 0.7605], ["O", 0.0505, 0.6741, 0.283], ["Al", 0.0681, 0.258, 0.2771], ["Al", 0.6313, 0.6878, 0.6189], ["Al", 0.1652, 0.3396, 0.6458], ["O", 0.7761, 0.5116, 0.7254], ["O", 0.0139, 0.9436, 0.5824], ["Ga", 0.37, 0.5496, 0.8625], ["O", 0.2659, 0.0172, 0.4384], ["O", 0.1359, 0.4424, 0.4845], ["O", 0.8218, 0.2717, 0.4793], ["O", 0.7747, 0.4727, 0.3123], ["Al", 0.0384, 0.7019, 0.8131], ["Ga", 0.2813, 0.4674, 0.7503], ["Ga", 0.1124, 0.2911, 0.4695], ["Al", 0.5531, 0.0077, 0.3915], ["Al", 0.868, 0.2126, 0.6321], ["O", 0.8221, 0.3311, 0.6587], ["O", 0.0431, 0.0353, 0.4235], ["O", 0.0521, 0.0926, 0.7365], ["Ga", 0.531, 0.9421, 0.5055], ["O", 0.0789, 0.5741, 0.5703], ["O", 0.2286, 0.2322, 0.4858], ["Al", 0.0962, 0.0658, 0.354], ["O", 0.0883, 0.2869, 0.215], ["Ga", 0.8915, 0.02, 0.4436], ["O", 0.8632, 0.9637, 0.677], ["Al", 0.8975, 0.9721, 0.6113], ["Al", 0.5629, 0.0436, 0.6238], ["O", 0.0405, 0.6009, 0.6816], ["O", 0.2314, 0.6338, 0.3738], ["Ga", 0.1412, 0.6634, 0.6274], ["Al", 0.8292, 0.2488, 0.7892], ["O", 0.2578, 0.8561, 0.3171], ["Ga", 0.0848, 0.7786, 0.6982], ["O", 0.3656, 0.8134, 0.8172], ["O", 0.2954, 0.6354, 0.2819], ["O", 0.4964, 0.9157, 0.5801], ["O", 0.4965, 0.6985, 0.6308], ["O", 0.7984, 0.7156, 0.3461], ["O", 0.4227, 0.0406, 0.7821], ["H", 0.3645, 0.711, 0.2653], ["H", 0.1696, 0.028, 0.232], ["H", 0.447, 0.8999, 0.2559], ["H", 0.1738, 0.3202, 0.2045], ["H", 0.4897, 0.0391, 0.8859], ["H", 0.6224, 0.9668, 0.9053], ["H", 0.5978, 0.7098, 0.8407], ["H", 0.9771, 0.277, 0.8623]]}, "structure_after_r2scan": {"lattice_angstrom": [[12.271, 0.0, 0.0], [-6.135, 10.627, 0.0], [0.0, 0.0, 27.071]], "sites_fractional": [["Mo", 0.2216, 0.6632, 0.0465], ["Te", 0.887, 0.3272, 0.9812], ["Te", 0.8916, 0.3297, 0.1153], ["Mo", 0.3897, 0.9965, 0.049], ["Te", 0.0539, 0.6615, 0.9803], ["Te", 0.0561, 0.6621, 0.1141], ["Mo", 0.2223, 0.1633, 0.0468], ["Te", 0.8878, 0.8266, 0.9808], ["Te", 0.8906, 0.8288, 0.1156], ["Mo", 0.3909, 0.4946, 0.0471], ["Te", 0.0537, 0.1588, 0.9804], ["Te", 0.0551, 0.1595, 0.1134], ["Mo", 0.5513, 0.8262, 0.0486], ["Te", 0.2226, 0.4925, 0.9805], ["Te", 0.2213, 0.4944, 0.1119], ["Mo", 0.5546, 0.3292, 0.0492], ["Te", 0.2228, 0.9948, 0.9815], ["Te", 0.2208, 0.9964, 0.1135], ["Mo", 0.7241, 0.6636, 0.0491], ["Te", 0.3907, 0.3281, 0.9808], ["Te", 0.3863, 0.3282, 0.1147], ["Mo", 0.8899, 0.9925, 0.0478], ["Te", 0.5594, 0.6639, 0.9823], ["Te", 0.5541, 0.6606, 0.1149], ["Mo", 0.7238, 0.1647, 0.0494], ["Te", 0.3884, 0.8322, 0.9819], ["Te", 0.3854, 0.8271, 0.115], ["Mo", 0.8902, 0.4946, 0.0478], ["Te", 0.5579, 0.1647, 0.9837], ["Te", 0.5556, 0.1629, 0.116], ["Mo", 0.0537, 0.8271, 0.0475], ["Te", 0.7216, 0.4956, 0.9824], ["Te", 0.7238, 0.4958, 0.115], ["Mo", 0.0526, 0.3247, 0.0469], ["Te", 0.7216, 0.9952, 0.9842], ["Te", 0.722, 0.9937, 0.1145], ["Ga", 0.7801, 0.7407, 0.4138], ["O", 0.8178, 0.7971, 0.7611], ["O", 0.872, 0.6188, 0.8329], ["O", 0.9285, 0.7978, 0.2749], ["O", 0.6379, 0.6343, 0.6835], ["Al", 0.7021, 0.8759, 0.5387], ["O", 0.9311, 0.6089, 0.3791], ["O", 0.1353, 0.1904, 0.3068], ["Al", 0.1947, 0.1187, 0.4418], ["Ga", 0.1557, 0.49, 0.5496], ["O", 0.9966, 0.2569, 0.6719], ["O", 0.4809, 0.3315, 0.6843], ["O", 0.0469, 0.9155, 0.6961], ["O", 0.7439, 0.4214, 0.542], ["O", 0.3817, 0.4107, 0.7663], ["Ga", 0.1094, 0.8583, 0.2852], ["Al", 0.2326, 0.914, 0.3814], ["Ga", 0.29, 0.947, 0.4946], ["O", 0.8913, 0.1085, 0.5937], ["O", 0.1214, 0.9445, 0.3488], ["O", 0.6069, 0.6476, 0.4282], ["O", 0.4187, 0.4818, 0.4836], ["O", 0.1497, 0.8392, 0.8397], ["O", 0.8313, 0.1339, 0.7522], ["Al", 0.776, 0.2179, 0.4206], ["Al", 0.7231, 0.5416, 0.5714], ["Ga", 0.3406, 0.6048, 0.3461], ["Al", 0.8413, 0.8487, 0.3097], ["O", 0.8326, 0.8966, 0.5046], ["Ga", 0.8413, 0.1688, 0.533], ["Ga", 0.4803, 0.4866, 0.4151], ["O", 0.8704, 0.6751, 0.5577], ["Al", 0.4171, 0.7486, 0.5865], ["O", 0.2244, 0.4905, 0.8236], ["O", 0.6075, 0.8424, 0.7253], ["O", 0.9597, 0.5682, 0.4809], ["O", 0.6831, 0.2175, 0.8176], ["O", 0.9265, 0.9955, 0.3392], ["Ga", 0.5612, 0.2833, 0.4321], ["Ga", 0.935, 0.8342, 0.5243], ["Al", 0.7359, 0.3341, 0.6019], ["O", 0.2923, 0.0332, 0.5521], ["O", 0.5733, 0.9277, 0.4411], ["O", 0.8703, 0.3496, 0.3814], ["Al", 0.8071, 0.0446, 0.3384], ["O", 0.1478, 0.3696, 0.5884], ["O", 0.3803, 0.9172, 0.3959], ["Al", 0.1566, 0.0819, 0.6946], ["O", 0.2859, 0.1126, 0.7333], ["Al", 0.8188, 0.4184, 0.487], ["Al", 0.4835, 0.8056, 0.8501], ["O", 0.2696, 0.4709, 0.6813], ["Al", 0.1568, 0.9462, 0.5926], ["O", 0.4807, 0.8368, 0.254], ["O", 0.9524, 0.1551, 0.4912], ["O", 0.0986, 0.3487, 0.759], ["O", 0.2395, 0.0635, 0.6406], ["Ga", 0.3516, 0.9987, 0.7217], ["O", 0.7029, 0.0781, 0.6533], ["O", 0.7117, 0.4605, 0.6271], ["Ga", 0.6448, 0.7289, 0.7533], ["Al", 0.4217, 0.6249, 0.4987], ["Al", 0.3576, 0.635, 0.6753], ["Ga", 0.465, 0.1665, 0.546], ["O", 0.1231, 0.8075, 0.6293], ["O", 0.1304, 0.3973, 0.3169], ["O", 0.9776, 0.7196, 0.7554], ["O", 0.6372, 0.5812, 0.7841], ["O", 0.211, 0.2377, 0.6675], ["Ga", 0.2222, 0.3189, 0.3556], ["O", 0.7312, 0.8975, 0.2944], ["Al", 0.8111, 0.6369, 0.7767], ["O", 0.3232, 0.6154, 0.5478], ["O", 0.3312, 0.8201, 0.4949], ["O", 0.4998, 0.3601, 0.3951], ["O", 0.2929, 0.7007, 0.6354], ["O", 0.1933, 0.9574, 0.2338], ["O", 0.3638, 0.4754, 0.3667], ["Ga", 0.573, 0.7848, 0.4146], ["Ga", 0.8802, 0.4593, 0.7061], ["O", 0.0968, 0.8352, 0.5277], ["Al", 0.8092, 0.4533, 0.3724], ["O", 0.6318, 0.0032, 0.3415], ["Ga", 0.0097, 0.6617, 0.5385], ["O", 0.33, 0.6444, 0.7395], ["O", 0.5418, 0.7674, 0.5279], ["Al", 0.9284, 0.9257, 0.7276], ["O", 0.4799, 0.0637, 0.4986], ["Ga", 0.6414, 0.4845, 0.6832], ["Al", 0.2587, 0.7204, 0.77], ["Al", 0.9932, 0.2034, 0.7328], ["O", 0.1098, 0.6118, 0.7968], ["Ga", 0.3787, 0.3338, 0.5144], ["O", 0.9065, 0.1941, 0.3085], ["O", 0.4498, 0.4844, 0.8668], ["O", 0.2344, 0.8261, 0.7303], ["O", 0.6127, 0.5868, 0.5772], ["O", 0.754, 0.8782, 0.4112], ["Al", 0.5783, 0.8664, 0.3042], ["Ga", 0.3998, 0.2764, 0.745], ["O", 0.4969, 0.3062, 0.8025], ["Al", 0.0615, 0.4455, 0.8003], ["O", 0.5836, 0.1873, 0.5949], ["O", 0.4861, 0.2768, 0.4923], ["O", 0.4326, 0.0648, 0.876], ["Ga", 0.2978, 0.7527, 0.4295], ["O", 0.4589, 0.0243, 0.6752], ["O", 0.5039, 0.7459, 0.3493], ["Ga", 0.5258, 0.1761, 0.8216], ["Ga", 0.8789, 0.6399, 0.3106], ["O", 0.8404, 0.2804, 0.5781], ["Ga", 0.175, 0.6808, 0.3168], ["Al", 0.5047, 0.4567, 0.8132], ["O", 0.8307, 0.1165, 0.4014], ["O", 0.2389, 0.1898, 0.3843], ["Ga", 0.3143, 0.9297, 0.8351], ["Ga", 0.3498, 0.2375, 0.6365], ["O", 0.9043, 0.7532, 0.4555], ["O", 0.572, 0.9585, 0.8723], ["O", 0.9462, 0.3128, 0.8383], ["O", 0.5715, 0.7456, 0.8172], ["Ga", 0.7246, 0.9947, 0.7054], ["Al", 0.9934, 0.6844, 0.4333], ["O", 0.1534, 0.78, 0.4243], ["O", 0.4035, 0.6783, 0.4407], ["O", 0.4115, 0.2914, 0.5759], ["O", 0.6953, 0.0132, 0.5264], ["O", 0.0946, 0.2965, 0.4028], ["O", 0.7364, 0.8404, 0.5984], ["O", 0.4064, 0.6922, 0.8947], ["O", 0.6134, 0.1699, 0.4077], ["O", 0.733, 0.4147, 0.4332], ["Ga", 0.9919, 0.3194, 0.359], ["O", 0.9147, 0.3948, 0.7615], ["O", 0.0381, 0.6698, 0.2859], ["Al", 0.0554, 0.2584, 0.277], ["Al", 0.6232, 0.6885, 0.6238], ["Al", 0.1548, 0.3386, 0.6487], ["O", 0.7665, 0.5102, 0.7277], ["O", 0.0041, 0.9429, 0.5853], ["Ga", 0.3358, 0.5339, 0.8745], ["O", 0.2574, 0.0186, 0.4405], ["O", 0.126, 0.4419, 0.4868], ["O", 0.8115, 0.2717, 0.4813], ["O", 0.763, 0.4731, 0.315], ["Al", 0.0287, 0.6992, 0.815], ["Ga", 0.2695, 0.4652, 0.755], ["Ga", 0.102, 0.2908, 0.4709], ["Al", 0.5421, 0.0065, 0.3932], ["Al", 0.8593, 0.2131, 0.6342], ["O", 0.8134, 0.3308, 0.6606], ["O", 0.0338, 0.0356, 0.426], ["O", 0.0416, 0.0908, 0.7391], ["Ga", 0.5206, 0.9402, 0.5078], ["O", 0.0704, 0.575, 0.5726], ["O", 0.219, 0.2331, 0.4874], ["Al", 0.0874, 0.0669, 0.3552], ["O", 0.0612, 0.2822, 0.215], ["Ga", 0.8821, 0.0191, 0.4457], ["O", 0.8545, 0.9651, 0.6796], ["Al", 0.8882, 0.9725, 0.614], ["Al", 0.5528, 0.0431, 0.6264], ["O", 0.0283, 0.6001, 0.6833], ["O", 0.2218, 0.6333, 0.3765], ["Ga", 0.1324, 0.6628, 0.6302], ["Al", 0.8186, 0.2491, 0.7915], ["O", 0.2443, 0.8514, 0.3205], ["Ga", 0.0737, 0.7774, 0.7004], ["O", 0.366, 0.814, 0.8156], ["O", 0.2848, 0.6343, 0.2844], ["O", 0.4852, 0.9143, 0.583], ["O", 0.4856, 0.6956, 0.633], ["O", 0.7895, 0.7155, 0.3485], ["O", 0.4135, 0.0406, 0.7843], ["H", 0.354, 0.7101, 0.2673], ["H", 0.1488, 0.9947, 0.2188], ["H", 0.4583, 0.8962, 0.2415], ["H", 0.1356, 0.3522, 0.2014], ["H", 0.4914, 0.0334, 0.8851], ["H", 0.634, 0.9767, 0.8977], ["H", 0.5813, 0.691, 0.8408], ["H", 0.9327, 0.3038, 0.8734]]}, "definitions": "The barrier for holes is the channel's valence edge less the insulator's, and that for electrons is the insulator's conduction edge less the channel's. By our own rule, the glass's valence edge passes over one filled level for every 20 anions, which in oxides usually puts it 0.2 to 0.7 eV under the highest, and with nitrogen can put it further. Its conduction edge passes over up to as many empty levels that are spread over fewer than ten atoms.", "run_times": ["r²SCAN and HSE06 on the channel in our DFT code, 2 runs (3 to 12 atoms): 17 to 235 s each on 16 vCPUs (AMD EPYC, Intel Xeon).", "melt, quench and vibrations of the glass with PET-MAD, 6 runs (125 atoms): 2,563 to 3,198 s each on 4 vCPUs (AMD EPYC).", "r²SCAN relaxation of the glass in our DFT code, 6 runs (125 atoms): 83 to 258 s each on 16 vCPUs (AMD EPYC).", "levels of the glass in our DFT code, once with HSE06 and twice with dielectric-dependent PBE0, 6 runs (125 atoms): 264 to 330 s each on 16 vCPUs (AMD EPYC).", "melt and quench of the film with PET-MAD, 16 runs (182 atoms): 2,465 to 5,825 s each on 4 vCPUs (AMD EPYC).", "relaxation of the sheet on the film with PET-MAD and D3, 16 runs (218 atoms): 410 to 1,453 s each on 4 vCPUs (AMD EPYC).", "r²SCAN+rVV10 relaxation of the stack in our DFT code, 16 runs (218 atoms): 96 to 310 s each on 16 vCPUs (AMD EPYC, Intel Xeon)."]}